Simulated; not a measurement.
{"material": "amorphous Hf₀.₉Si₀.₁O₂ on monolayer WSe₂", "family": "amorphous insulators on monolayer channels", "design": {"channel": "WSe2", "host": "Hf", "guest": "Si", "share": 0.1, "nitrogen": 0}, "what": "one periodic stack of amorphous Hf₀.₉Si₀.₁O₂ and monolayer WSe₂, with two interfaces", "formula": "Hf36W12H8O84Se24Si4", "method": "A stack is periodic, with one perfect trigonal prismatic sheet of 12 formula units between the two faces of a film of the insulator. The film was melted and quenched alone by the learned potential PET-MAD, with every mass set to 25 u, and four hydrogens on each face, which extra anions balance (two H₂O in an oxide). Restraints kept it within 21 Å, the anions apart, and each hydrogen on an anion near its face. That potential, with D3's dispersion, laid the sheet on the film and set the stack's height. Then r²SCAN+rVV10 relaxed its atoms for up to about eight steps at Γ, and r²SCAN at one other k-point lined up the sheet and the film's middle by the potentials at their atoms. The insulator's edges are medians over 6 cells of the glass alone, which PET-MAD quenched and r²SCAN relaxed. They are from PBE0 with 1/ε∞ of exact exchange, in one snapshot of PET-MAD's zero-point and 300 K vibrations. The sheet is cut from the 2H crystal, as r²SCAN+rVV10 relaxes that. Its edges are the free sheet's in HSE06, each moved as spin–orbit coupling moves r²SCAN's. The code is our DFT code, but for the crystal, the spin–orbit shifts and the glass's ε∞, which are VASP's.", "check_against_measurements": {"summary": "This method failed its check, against 20 barriers for holes by photoemission on MoS₂ and WS₂ of one or more layers. A change of insulator was 1.31 eV off (root mean square), where 0.5 was allowed and predicting no change gives 1.28. The values were 1.0 eV off, and the worst, one each of TiO₂ and ZnO, 2.5 eV. Three changes of channel on silica were 0.95 eV off, against 0.57. Six conduction edges by internal photoemission were from 0.4 eV too low to 1.4 eV too high. These figures are from before hydrogen was tethered to the anions in the melt. The channel's gap, which the barrier for electrons subtracts, is unchecked, as are the density, the permittivity and the bonds.", "properties": {}}, "caveats": ["The barriers rest on the dipoles of the film's faces, which the potential and the assumed amount of hydrogen set, and the standard errors leave that out. The potential feels no long-range field, and nothing keeps a film unpolarised. So a stack's barriers are for the film's middle, between faces whose own can differ by 2 eV. An insulator that is grown on a sheet may meet it quite differently, and its screening of the sheet's gap isn't included.", "A stack has a gap if r²SCAN gives it over 0.3 eV at its one k-point. The others are averaged in, and the mean is unsound if they are the majority.", "By our own rule, a cell is partly crystallised if its cations' strongest Bragg peak is over half a perfect crystal's. Glassy ones have 0.15 to 0.4 of it, and some lie between.", "The hybrid's gaps of these glasses can miss those of real films by about 2 eV either way. Silica's is 9.9 eV against a measured 8.9 (Afanas'ev and Stesmans, 2000).", "The quick quench leaves defects in some films, such as molecules of water, or silicon with under four anions."], "this_stack": {"electron_barrier_ev": 1.42, "hole_barrier_ev": 3.297, "r2scan_gap_at_one_k_point_ev": 2.26}, "mean_of_all_stacks": {"electron_barrier_ev": 1.733, "hole_barrier_ev": 2.984, "percent_with_a_gap": 100.0}, "partly_crystallised": false, "strongest_bragg_peak_of_the_cations": 0.246, "closest_pair_across_without_hydrogen": {"atoms": "Se–O", "angstrom": 3.02}, "hydrogens_on_no_anion": 0, "quench_ps": 13.8, "structure_from_learned_potential": {"lattice_angstrom": [[11.424, 0.0, 0.0], [-5.712, 9.894, 0.0], [0.0, 0.0, 23.132]], "sites_fractional": [["W", 0.1412, 0.6569, 0.0716], ["Se", 0.8094, 0.3239, 0.0001], ["Se", 0.8091, 0.3243, 0.1442], ["W", 0.3077, 0.9909, 0.0709], ["Se", 0.9752, 0.657, 0.9995], ["Se", 0.9756, 0.6579, 0.1436], ["W", 0.1401, 0.1558, 0.0725], ["Se", 0.8088, 0.8242, 0.9993], ["Se", 0.8093, 0.8241, 0.1431], ["W", 0.3073, 0.4893, 0.072], ["Se", 0.9749, 0.1574, 0.0005], ["Se", 0.9744, 0.157, 0.1443], ["W", 0.4754, 0.8242, 0.0715], ["Se", 0.1419, 0.4901, 0.9999], ["Se", 0.1428, 0.4916, 0.1441], ["W", 0.4754, 0.3244, 0.0719], ["Se", 0.141, 0.9907, 0.9994], ["Se", 0.142, 0.9896, 0.1437], ["W", 0.6436, 0.6571, 0.0714], ["Se", 0.3059, 0.3216, 0.0009], ["Se", 0.3081, 0.3234, 0.1441], ["W", 0.8088, 0.9906, 0.0719], ["Se", 0.4749, 0.656, 0.0005], ["Se", 0.4763, 0.657, 0.1426], ["W", 0.6434, 0.1574, 0.0722], ["Se", 0.308, 0.8228, 0.9998], ["Se", 0.3083, 0.8257, 0.1419], ["W", 0.809, 0.4908, 0.0718], ["Se", 0.477, 0.1589, 0.0006], ["Se", 0.4747, 0.1565, 0.1432], ["W", 0.9751, 0.8239, 0.0713], ["Se", 0.642, 0.4899, 0.9997], ["Se", 0.6422, 0.4907, 0.1437], ["W", 0.9756, 0.3241, 0.0724], ["Se", 0.6423, 0.9903, 0.0], ["Se", 0.6412, 0.9894, 0.1439], ["O", 0.0638, 0.3055, 0.5446], ["O", 0.6583, 0.1547, 0.7042], ["O", 0.3304, 0.851, 0.7944], ["O", 0.8277, 0.7283, 0.3842], ["Hf", 0.8532, 0.198, 0.5519], ["Hf", 0.5428, 0.2876, 0.4257], ["O", 0.1642, 0.7642, 0.6776], ["O", 0.1907, 0.9746, 0.3543], ["Hf", 0.3233, 0.0304, 0.8273], ["O", 0.1949, 0.8191, 0.456], ["Hf", 0.3065, 0.242, 0.6964], ["O", 0.8944, 0.2164, 0.6515], ["Hf", 0.1897, 0.4807, 0.5974], ["Hf", 0.5259, 0.9158, 0.8178], ["Hf", 0.19, 0.291, 0.4789], ["O", 0.218, 0.235, 0.3149], ["Hf", 0.133, 0.7474, 0.7669], ["O", 0.3208, 0.169, 0.8751], ["Hf", 0.2361, 0.2791, 0.8604], ["O", 0.2926, 0.4103, 0.4014], ["O", 0.5483, 0.6341, 0.605], ["O", 0.8036, 0.3983, 0.8405], ["Hf", 0.5297, 0.0385, 0.4901], ["O", 0.4008, 0.4562, 0.8853], ["O", 0.6323, 0.1817, 0.3978], ["Si", 0.3485, 0.368, 0.3411], ["O", 0.4075, 0.0187, 0.5627], ["O", 0.7344, 0.0731, 0.8151], ["O", 0.9234, 0.6972, 0.7312], ["O", 0.4853, 0.8496, 0.5165], ["Hf", 0.6124, 0.9753, 0.6703], ["O", 0.3314, 0.1011, 0.7436], ["O", 0.0189, 0.4806, 0.6293], ["Hf", 0.3061, 0.8485, 0.612], ["O", 0.5456, 0.3836, 0.5845], ["O", 0.1475, 0.3, 0.669], ["O", 0.4162, 0.3326, 0.4845], ["Hf", 0.9899, 0.6828, 0.6272], ["O", 0.1913, 0.1136, 0.5176], ["O", 0.0929, 0.3794, 0.3114], ["O", 0.5313, 0.7788, 0.8655], ["Hf", 0.0209, 0.9494, 0.5618], ["O", 0.2304, 0.2801, 0.7738], ["O", 0.047, 0.3138, 0.4289], ["Si", 0.0028, 0.1617, 0.659], ["O", 0.1665, 0.4219, 0.8436], ["O", 0.4688, 0.3406, 0.3603], ["O", 0.5316, 0.1194, 0.788], ["O", 0.9338, 0.0059, 0.3123], ["O", 0.659, 0.7012, 0.2677], ["O", 0.9714, 0.0565, 0.7117], ["O", 0.7705, 0.3021, 0.601], ["O", 0.8099, 0.8764, 0.5388], ["O", 0.4351, 0.4368, 0.6837], ["Hf", 0.7686, 0.257, 0.777], ["Hf", 0.6222, 0.8237, 0.5666], ["Hf", 0.7767, 0.8322, 0.3344], ["O", 0.25, 0.5932, 0.4635], ["O", 0.747, 0.1217, 0.4764], ["O", 0.7396, 0.4215, 0.4402], ["Si", 0.4858, 0.1226, 0.7184], ["Hf", 0.4741, 0.692, 0.3], ["Hf", 0.6858, 0.0263, 0.3772], ["O", 0.1361, 0.852, 0.5784], ["Hf", 0.7556, 0.439, 0.539], ["O", 0.4637, 0.8018, 0.6305], ["O", 0.3864, 0.0938, 0.4569], ["O", 0.888, 0.3704, 0.5086], ["Hf", 0.621, 0.4544, 0.6762], ["Hf", 0.0363, 0.1792, 0.3519], ["O", 0.3119, 0.4497, 0.5428], ["O", 0.6793, 0.0279, 0.5851], ["O", 0.2827, 0.5551, 0.673], ["O", 0.0132, 0.5252, 0.4131], ["O", 0.1351, 0.901, 0.8134], ["O", 0.7713, 0.9234, 0.4132], ["O", 0.1232, 0.5703, 0.7668], ["O", 0.5001, 0.2472, 0.6777], ["O", 0.7102, 0.865, 0.6575], ["O", 0.1116, 0.1294, 0.4209], ["O", 0.8596, 0.4007, 0.7153], ["Hf", 0.8454, 0.3224, 0.4249], ["O", 0.9756, 0.0861, 0.5977], ["Hf", 0.179, 0.984, 0.437], ["O", 0.4303, 0.983, 0.6788], ["O", 0.3928, 0.4908, 0.2956], ["O", 0.6926, 0.6153, 0.844], ["O", 0.591, 0.241, 0.5142], ["Hf", 0.9175, 0.0801, 0.8009], ["Hf", 0.4875, 0.6575, 0.69], ["O", 0.7077, 0.5818, 0.5074], ["Hf", 0.8014, 0.5682, 0.7978], ["Hf", 0.1808, 0.4417, 0.7528], ["O", 0.0393, 0.1357, 0.8656], ["O", 0.5501, 0.8433, 0.7402], ["Hf", 0.1055, 0.6449, 0.4887], ["Hf", 0.4444, 0.732, 0.4375], ["O", 0.6387, 0.9045, 0.31], ["Hf", 0.7853, 0.7652, 0.4622], ["O", 0.8559, 0.1985, 0.3587], ["O", 0.8314, 0.8824, 0.7878], ["O", 0.99, 0.6534, 0.8401], ["O", 0.3677, 0.7356, 0.2452], ["Hf", 0.5121, 0.512, 0.5353], ["Si", 0.8797, 0.3558, 0.6536], ["Hf", 0.1664, 0.5005, 0.3846], ["O", 0.7885, 0.535, 0.6258], ["O", 0.5712, 0.6947, 0.492], ["O", 0.5594, 0.7001, 0.3799], ["Hf", 0.5175, 0.6093, 0.8397], ["O", 0.9369, 0.8272, 0.6335], ["O", 0.9501, 0.6126, 0.5417], ["O", 0.2152, 0.6612, 0.5678], ["O", 0.6609, 0.6407, 0.7166], ["O", 0.3965, 0.5709, 0.7701], ["O", 0.327, 0.6725, 0.3587], ["O", 0.5001, 0.9237, 0.4152], ["O", 0.2635, 0.1484, 0.6217], ["Hf", 0.3892, 0.1867, 0.5525], ["O", 0.9898, 0.8711, 0.4799], ["Hf", 0.835, 0.8243, 0.7087], ["O", 0.9555, 0.2666, 0.7692], ["O", 0.6627, 0.4098, 0.755], ["O", 0.445, 0.9868, 0.885], ["H", 0.6499, 0.6137, 0.2614], ["H", 0.3118, 0.7696, 0.2598], ["H", 0.1957, 0.0423, 0.3277], ["H", 0.1547, 0.3995, 0.2794], ["H", 0.0127, 0.7399, 0.8574], ["H", 0.1891, 0.5034, 0.8641], ["H", 0.8823, 0.4332, 0.8651], ["H", 0.499, 0.0573, 0.9123]]}, "structure_after_r2scan": {"lattice_angstrom": [[11.424, 0.0, 0.0], [-5.712, 9.894, 0.0], [0.0, 0.0, 23.132]], "sites_fractional": [["W", 0.0917, 0.6334, 0.0688], ["Se", 0.7582, 0.2987, 0.9973], ["Se", 0.7591, 0.3004, 0.1418], ["W", 0.2576, 0.9664, 0.0688], ["Se", 0.9246, 0.6324, 0.9964], ["Se", 0.925, 0.6338, 0.1408], ["W", 0.0901, 0.1317, 0.0688], ["Se", 0.759, 0.801, 0.996], ["Se", 0.7597, 0.7999, 0.1404], ["W", 0.2582, 0.4668, 0.0687], ["Se", 0.9239, 0.1331, 0.9969], ["Se", 0.9254, 0.1331, 0.1419], ["W", 0.4248, 0.7997, 0.0695], ["Se", 0.0909, 0.4664, 0.9966], ["Se", 0.0928, 0.4675, 0.1414], ["W", 0.4259, 0.301, 0.0689], ["Se", 0.092, 0.9667, 0.9958], ["Se", 0.091, 0.9659, 0.1412], ["W", 0.5925, 0.6329, 0.0681], ["Se", 0.2564, 0.2985, 0.997], ["Se", 0.2577, 0.2996, 0.1408], ["W", 0.7591, 0.9669, 0.0694], ["Se", 0.4249, 0.6341, 0.9969], ["Se", 0.4264, 0.6323, 0.1405], ["W", 0.5924, 0.1328, 0.0702], ["Se", 0.2584, 0.7998, 0.9965], ["Se", 0.2574, 0.8003, 0.1408], ["W", 0.758, 0.4662, 0.0691], ["Se", 0.4265, 0.1342, 0.9982], ["Se", 0.4244, 0.1334, 0.1415], ["W", 0.9257, 0.8003, 0.0682], ["Se", 0.5925, 0.4661, 0.9962], ["Se", 0.5919, 0.4672, 0.1413], ["W", 0.9255, 0.2999, 0.0695], ["Se", 0.5928, 0.966, 0.9981], ["Se", 0.5917, 0.9654, 0.1422], ["O", 0.0769, 0.3118, 0.5447], ["O", 0.6711, 0.1617, 0.7044], ["O", 0.345, 0.8568, 0.7931], ["O", 0.8384, 0.7329, 0.3849], ["Hf", 0.8668, 0.2049, 0.5521], ["Hf", 0.5566, 0.2928, 0.426], ["O", 0.1775, 0.7696, 0.678], ["O", 0.2084, 0.9839, 0.3562], ["Hf", 0.3366, 0.0364, 0.8274], ["O", 0.2103, 0.8246, 0.4574], ["Hf", 0.3194, 0.2483, 0.6975], ["O", 0.9047, 0.2191, 0.6523], ["Hf", 0.203, 0.4857, 0.5982], ["Hf", 0.5394, 0.9196, 0.8188], ["Hf", 0.2047, 0.2984, 0.4796], ["O", 0.2333, 0.243, 0.3166], ["Hf", 0.1483, 0.7535, 0.7673], ["O", 0.3325, 0.175, 0.874], ["Hf", 0.2476, 0.2846, 0.8622], ["O", 0.3081, 0.4189, 0.4028], ["O", 0.5615, 0.6406, 0.6055], ["O", 0.8178, 0.4032, 0.8416], ["Hf", 0.5452, 0.0446, 0.4931], ["O", 0.4155, 0.461, 0.8852], ["O", 0.6495, 0.1918, 0.397], ["Si", 0.3635, 0.3776, 0.3421], ["O", 0.4202, 0.0254, 0.564], ["O", 0.7466, 0.0778, 0.8162], ["O", 0.936, 0.7034, 0.7325], ["O", 0.4948, 0.8526, 0.5181], ["Hf", 0.6266, 0.9828, 0.6704], ["O", 0.3448, 0.1064, 0.7436], ["O", 0.0315, 0.4833, 0.6304], ["Hf", 0.3193, 0.8545, 0.6128], ["O", 0.5611, 0.392, 0.5852], ["O", 0.1595, 0.3062, 0.6694], ["O", 0.4315, 0.3396, 0.4853], ["Hf", 0.0038, 0.6883, 0.6277], ["O", 0.2067, 0.1178, 0.5181], ["O", 0.107, 0.3849, 0.3122], ["O", 0.5429, 0.782, 0.8659], ["Hf", 0.035, 0.9557, 0.5627], ["O", 0.2427, 0.2856, 0.7747], ["O", 0.0622, 0.3209, 0.4294], ["Si", 0.0155, 0.1671, 0.6597], ["O", 0.1809, 0.4291, 0.8441], ["O", 0.4842, 0.3501, 0.3611], ["O", 0.5455, 0.1266, 0.7881], ["O", 0.9493, 0.0106, 0.3142], ["O", 0.6673, 0.705, 0.2692], ["O", 0.986, 0.0623, 0.7122], ["O", 0.7841, 0.3078, 0.6016], ["O", 0.8238, 0.885, 0.5392], ["O", 0.4473, 0.4422, 0.6842], ["Hf", 0.78, 0.261, 0.7785], ["Hf", 0.6361, 0.83, 0.5675], ["Hf", 0.7891, 0.8377, 0.3347], ["O", 0.2624, 0.5964, 0.4649], ["O", 0.7616, 0.1282, 0.4765], ["O", 0.7524, 0.4282, 0.4421], ["Si", 0.4997, 0.1293, 0.7186], ["Hf", 0.4859, 0.7041, 0.3011], ["Hf", 0.7003, 0.0338, 0.3787], ["O", 0.1499, 0.8577, 0.5788], ["Hf", 0.7689, 0.446, 0.5399], ["O", 0.4775, 0.8086, 0.6311], ["O", 0.4023, 0.1001, 0.4578], ["O", 0.9014, 0.3759, 0.5091], ["Hf", 0.6344, 0.4622, 0.6771], ["Hf", 0.0509, 0.1849, 0.3529], ["O", 0.3257, 0.4546, 0.5441], ["O", 0.6886, 0.0349, 0.5838], ["O", 0.2956, 0.5617, 0.6734], ["O", 0.0272, 0.5315, 0.4137], ["O", 0.1488, 0.9067, 0.8134], ["O", 0.7865, 0.93, 0.414], ["O", 0.1362, 0.5754, 0.7667], ["O", 0.5144, 0.2549, 0.6784], ["O", 0.7256, 0.8746, 0.6569], ["O", 0.1271, 0.1365, 0.4224], ["O", 0.8723, 0.405, 0.7167], ["Hf", 0.8597, 0.3303, 0.4251], ["O", 0.9905, 0.0927, 0.5983], ["Hf", 0.1952, 0.9909, 0.4389], ["O", 0.444, 0.99, 0.6787], ["O", 0.4043, 0.5014, 0.2975], ["O", 0.7081, 0.6216, 0.8443], ["O", 0.6051, 0.2474, 0.5151], ["Hf", 0.9302, 0.0856, 0.8018], ["Hf", 0.4989, 0.664, 0.6906], ["O", 0.723, 0.5904, 0.5089], ["Hf", 0.8175, 0.5739, 0.7997], ["Hf", 0.1941, 0.4472, 0.7535], ["O", 0.0506, 0.1419, 0.8667], ["O", 0.565, 0.851, 0.7402], ["Hf", 0.1191, 0.6497, 0.4894], ["Hf", 0.4562, 0.7395, 0.439], ["O", 0.654, 0.9132, 0.3113], ["Hf", 0.7997, 0.7728, 0.4627], ["O", 0.871, 0.2044, 0.36], ["O", 0.8416, 0.8879, 0.7876], ["O", 0.0075, 0.6574, 0.841], ["O", 0.3879, 0.7593, 0.2478], ["Hf", 0.5265, 0.5194, 0.5359], ["Si", 0.8914, 0.3602, 0.6549], ["Hf", 0.1809, 0.5072, 0.3848], ["O", 0.8029, 0.5407, 0.6272], ["O", 0.585, 0.7016, 0.4924], ["O", 0.572, 0.7115, 0.3808], ["Hf", 0.5314, 0.6136, 0.8398], ["O", 0.9498, 0.8321, 0.6336], ["O", 0.9641, 0.6172, 0.5425], ["O", 0.2267, 0.6657, 0.5688], ["O", 0.6728, 0.6487, 0.7156], ["O", 0.4105, 0.5771, 0.7704], ["O", 0.3393, 0.6815, 0.3608], ["O", 0.516, 0.9333, 0.4176], ["O", 0.2772, 0.1551, 0.6224], ["Hf", 0.4043, 0.1942, 0.5539], ["O", 0.004, 0.8764, 0.4807], ["Hf", 0.8482, 0.8302, 0.709], ["O", 0.9674, 0.2707, 0.7696], ["O", 0.6771, 0.4188, 0.7558], ["O", 0.4556, 0.9905, 0.8844], ["H", 0.6528, 0.6148, 0.2643], ["H", 0.3392, 0.8053, 0.2566], ["H", 0.2134, 0.0494, 0.3284], ["H", 0.1691, 0.4055, 0.2803], ["H", 0.0283, 0.7413, 0.8603], ["H", 0.1954, 0.5073, 0.8655], ["H", 0.8953, 0.4364, 0.867], ["H", 0.5094, 0.0578, 0.9129]]}, "definitions": "The barrier for holes is the channel's valence edge less the insulator's, and that for electrons is the insulator's conduction edge less the channel's. By our own rule, the glass's valence edge passes over one filled level for every 20 anions, which in oxides usually puts it 0.2 to 0.7 eV under the highest, and with nitrogen can put it further. Its conduction edge passes over up to as many empty levels that are spread over fewer than ten atoms.", "run_times": ["r²SCAN and HSE06 on the channel in our DFT code, 2 runs (3 to 12 atoms): 24 to 45 s each on 16 vCPUs (AMD EPYC, Intel Xeon).", "melt, quench and vibrations of the glass with PET-MAD, 6 runs (99 atoms): 1,576 to 2,757 s each on 4 vCPUs (AMD EPYC).", "r²SCAN relaxation of the glass in our DFT code, 6 runs (99 atoms): 158 to 299 s each on 16 vCPUs (AMD EPYC, Intel Xeon).", "levels of the glass in our DFT code, once with HSE06 and twice with dielectric-dependent PBE0, 6 runs (99 atoms): 419 to 753 s each on 16 vCPUs (AMD EPYC, Intel Xeon).", "melt and quench of the film with PET-MAD, 16 runs (132 atoms): 830 to 1,833 s each on 4 vCPUs (AMD EPYC, Intel Xeon).", "relaxation of the sheet on the film with PET-MAD and D3, 16 runs (168 atoms): 453 to 750 s each on 4 vCPUs (AMD EPYC).", "r²SCAN+rVV10 relaxation of the stack in our DFT code, 16 runs (168 atoms): 106 to 596 s each on 16 vCPUs (AMD EPYC, Intel Xeon)."]}